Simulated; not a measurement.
{"material": "amorphous As₄₆Se₁₉Te₁₉S₁₆", "family": "infrared chalcogenide glasses", "design": {"base": "As", "second": "S", "second_percent": 16, "third": "Te", "third_percent": 19, "fourth": "Se", "fourth_percent": 19}, "nominal_atomic_percent": {"As": 46.0, "S": 16.0, "Se": 19.0, "Te": 19.0}, "method": "One cell of this glass, which learned potentials quenched from the melt and DFT then relaxed. One cell's values scatter about the glass's. The melts were cooled under a load, which was chosen to bring six trial glasses near their measured densities. So fast a quench leaves more disorder than a real glass has, and the composition may really crystallise or unmix. VASP then calculated the cells in r²SCAN+rVV10 at one k-point, without spin. A cell counts as relaxed if no force is over 0.15 eV/Å. A learned potential proposes how the ions follow a strain or a field, and directions in which it slides are pinned. That can leave one cell's modulus a fifth too high. The moduli are Voigt's averages, an upper bound. Neighbours are counted within 0.4 Å of the sum of their covalent radii but not across four-membered rings, and their means are over the atoms. The mean bond length averages each kind of bond's median. The formation energy is from the elements' crystals and molecules, whose runs had their own cutoff and k-meshes, with no correction. The electrons' responses are plain r²SCAN's. The spectrum is of independent electrons on a finer mesh, with the empty bands raised by HSE06's shift. Tauc's line is fitted where α is 100,000 to 400,000 per cm. The index is at 1550 nm, from that spectrum alone. The index leaves out the defects' absorption, below the Tauc gap or under 0.25 eV in r²SCAN. A nearly gapless cell's index can be a fifth from the others'.", "check_against_measurements": {"summary": "Against measurements on chalcogenide films and glasses, this method's mean error, and its root-mean-square error in a change, were: density 3% low and 4% (32 cases, and 1 with no value); Young's modulus 14% low and 20% (32 cases); index 7% high and 11% (18 cases); dielectric constant κ 4% high and 24% (8 cases, and 2 with no value); Tauc gap 22% low and 29% (27 cases). Over amorphous materials of all sorts, they were 1% high and 2% for 50 bond lengths, and 1% high and 13% for 53 coordination numbers. Between like materials the Tauc gap did no better than predicting no change. There were too few cases to judge dielectric constant κ. No formation energy or thermal conductivity was compared.", "properties": {"density": {"bar": "met", "least_change_taken_as_resolved": "10%"}, "Young's modulus": {"bar": "missed, with an error in a change of 20%, against a bar of 13% and 44% for predicting no change", "least_change_taken_as_resolved": "22%"}, "refractive index": {"bar": "missed, with an error in a change of 11%, against a bar of 3.5% and 22% for predicting no change", "least_change_taken_as_resolved": "13%"}, "mean bond length": {"bar": "missed, with an error in a change of 2.7% among films, against a bar of 2% and 22% for predicting no change", "least_change_taken_as_resolved": "4%"}, "mean coordination number": {"bar": "missed, with an error in a change of 13% (15% among films), against a bar of 10% and 69% for predicting no change", "least_change_taken_as_resolved": "17%"}}, "failed": {"Tauc gap, between like materials": "an error in a change of 29%, against a bar of 9% and 24% for predicting no change"}}, "atoms_in_the_cell": {"As": 46, "S": 16, "Se": 19, "Te": 19}, "density_g_per_cm3": 4.44, "youngs_modulus_gpa": 18.674, "mean_coordination": 2.46, "mean_bond_length_angstrom": 2.462, "formation_energy_ev_per_atom": 0.014, "static_dielectric_constant": 12.188, "refractive_index": 3.106, "tauc_gap_ev": 1.347, "bulk_modulus_gpa": 14.7, "shear_modulus_gpa": 7.248, "electronic_dielectric_constant": 9.362, "hse06_gap_between_levels_at_gamma_ev": 1.302, "failures": [], "structure_from_the_learned_potential": {"cubic_cell_side_angstrom": 14.224, "positions_angstrom": {"As": [[8.368, 7.294, 11.71], [5.925, 2.348, 12.706], [10.02, 5.409, 12.16], [11.521, 7.642, 4.364], [7.97, 6.992, 9.282], [3.502, 14.179, 9.792], [3.709, 3.605, 1.31], [13.153, 5.137, 10.681], [12.459, 11.964, 10.942], [2.051, 13.302, 7.964], [0.989, 3.227, 5.486], [13.534, 1.849, 4.211], [13.414, 7.583, 10.168], [12.83, 10.384, 7.841], [6.078, 4.042, 3.852], [0.163, 4.64, 8.542], [4.317, 9.691, 1.228], [8.229, 4.439, 0.742], [3.434, 1.64, 2.935], [9.527, 6.931, 5.633], [10.263, 7.589, 0.629], [10.78, 12.379, 3.0], [5.802, 9.057, 3.136], [1.928, 8.252, 14.019], [4.748, 13.209, 13.277], [4.756, 1.197, 8.004], [8.411, 9.869, 7.027], [6.318, 6.155, 12.521], [5.591, 6.61, 6.612], [1.73, 5.708, 2.85], [0.852, 8.652, 5.403], [13.474, 13.443, 14.189], [0.543, 11.351, 0.276], [6.667, 2.541, 0.833], [4.882, 12.129, 9.726], [6.776, 12.278, 0.077], [9.391, 11.684, 8.442], [1.136, 13.151, 3.192], [1.636, 7.557, 10.684], [2.324, 8.049, 7.326], [8.988, 0.807, 3.124], [1.556, 2.392, 9.334], [9.904, 3.135, 5.915], [11.705, 9.524, 1.423], [3.394, 11.042, 5.36], [6.413, 9.836, 14.118]], "S": [[3.013, 3.267, 4.479], [7.608, 9.448, 1.816], [10.962, 5.055, 10.111], [8.544, 12.827, 3.341], [14.054, 13.976, 4.864], [1.486, 6.5, 12.679], [1.501, 4.056, 1.295], [10.473, 9.39, 3.488], [3.399, 2.989, 8.123], [14.067, 11.403, 9.465], [11.167, 0.337, 2.498], [0.585, 0.804, 8.067], [6.711, 6.085, 0.533], [6.999, 4.121, 11.776], [3.901, 7.487, 0.648], [10.166, 8.472, 7.198]], "Se": [[4.053, 9.702, 7.26], [10.507, 11.469, 0.728], [0.296, 10.86, 6.109], [7.117, 9.214, 8.991], [11.704, 6.904, 13.058], [14.181, 5.169, 4.403], [6.447, 4.37, 6.187], [3.637, 2.869, 13.226], [8.534, 1.089, 0.711], [13.482, 7.193, 7.853], [10.865, 5.213, 6.642], [3.687, 14.045, 6.306], [13.39, 9.838, 13.322], [13.856, 11.349, 2.554], [2.142, 5.446, 9.659], [8.368, 4.511, 3.149], [0.68, 0.511, 1.426], [3.284, 6.221, 6.062], [2.545, 9.376, 3.848]], "Te": [[8.876, 2.055, 8.099], [8.301, 11.972, 11.953], [0.67, 14.002, 12.055], [8.413, 14.219, 6.367], [12.221, 2.058, 6.52], [11.77, 2.511, 13.493], [11.309, 12.381, 6.815], [11.358, 5.919, 2.336], [5.879, 1.391, 4.033], [10.206, 0.405, 12.24], [6.807, 13.72, 10.53], [11.359, 14.147, 9.782], [3.786, 11.132, 11.938], [5.815, 11.341, 4.44], [14.037, 2.472, 12.011], [0.231, 7.535, 1.682], [5.619, 5.783, 9.11], [4.351, 12.878, 1.588], [10.726, 10.051, 10.121]]}}, "structure_relaxed_by_dft": {"cubic_cell_side_angstrom": 14.34, "positions_angstrom": {"As": [[8.515, 7.198, 11.824], [5.923, 2.332, 12.693], [10.246, 5.362, 12.262], [11.635, 7.697, 4.364], [8.21, 6.935, 9.376], [3.855, 0.036, 9.789], [3.712, 3.578, 1.187], [13.5, 5.18, 10.841], [12.615, 12.314, 11.116], [2.21, 13.544, 8.098], [1.118, 3.262, 5.511], [13.784, 1.845, 4.279], [13.753, 7.684, 10.665], [12.913, 10.282, 8.165], [6.075, 4.003, 3.727], [0.535, 4.704, 8.739], [4.271, 9.637, 1.435], [8.24, 4.422, 0.648], [3.409, 1.655, 2.902], [9.683, 6.942, 5.648], [10.239, 7.576, 0.65], [10.717, 12.453, 3.029], [5.82, 9.22, 3.337], [1.905, 8.271, 14.29], [4.921, 13.355, 12.996], [4.893, 1.351, 7.907], [8.148, 9.732, 7.017], [6.361, 6.164, 12.596], [5.797, 6.497, 6.681], [1.715, 5.682, 2.824], [0.857, 8.586, 5.6], [13.502, 13.53, 0.079], [0.392, 11.383, 0.421], [6.676, 2.496, 0.709], [5.257, 12.347, 9.52], [6.336, 12.5, 0.507], [9.02, 11.703, 8.264], [1.067, 13.148, 3.29], [1.866, 7.611, 10.97], [2.519, 8.127, 7.441], [9.0, 0.853, 2.922], [1.752, 2.564, 9.452], [10.262, 3.312, 5.933], [11.652, 9.504, 1.502], [3.218, 11.265, 5.401], [6.325, 10.042, 0.082]], "S": [[3.07, 3.395, 4.351], [7.574, 9.633, 1.961], [11.309, 5.11, 10.219], [8.488, 13.027, 3.334], [14.202, 14.06, 4.986], [1.499, 6.52, 12.913], [1.514, 4.092, 1.183], [10.42, 9.37, 3.521], [3.528, 3.142, 8.098], [14.159, 11.262, 9.786], [11.199, 0.275, 2.507], [0.719, 0.908, 8.276], [6.714, 6.072, 0.502], [7.08, 4.131, 11.895], [3.861, 7.485, 0.86], [10.064, 8.602, 7.166]], "Se": [[4.077, 9.916, 7.245], [10.486, 11.477, 0.77], [0.032, 10.75, 6.3], [7.01, 9.012, 9.077], [11.731, 7.053, 13.17], [14.28, 5.111, 4.38], [6.515, 4.269, 6.088], [3.632, 2.847, 13.202], [8.538, 1.005, 0.528], [13.409, 7.888, 8.284], [11.082, 5.373, 6.817], [3.677, 14.336, 6.303], [13.413, 9.913, 13.504], [13.745, 11.493, 2.702], [2.513, 5.596, 9.83], [8.35, 4.413, 3.083], [0.712, 0.426, 1.483], [3.463, 6.32, 6.094], [2.332, 9.529, 3.965]], "Te": [[9.154, 2.236, 8.092], [8.518, 11.771, 12.04], [0.547, 13.888, 12.202], [8.686, 0.157, 6.371], [12.51, 2.137, 6.591], [12.109, 2.411, 13.733], [10.818, 12.708, 6.674], [11.352, 5.928, 2.385], [5.869, 1.341, 3.911], [10.437, 0.595, 12.253], [7.306, 13.705, 10.61], [11.623, 0.123, 9.86], [4.163, 11.218, 11.633], [5.532, 11.693, 4.304], [14.229, 2.326, 12.084], [0.132, 7.498, 1.727], [6.066, 5.405, 9.11], [3.845, 13.181, 1.009], [10.353, 10.517, 10.25]]}}, "run_times": ["melt and quench on a learned NEP in LAMMPS, and an anneal on PET-MAD-S 1.6, 6 runs (100 atoms): 1,164 to 1,198 s each on 4 vCPUs (AMD EPYC).", "r²SCAN+rVV10 relaxation in VASP, 6 runs (100 atoms): 826 to 1,641 s each on 16 vCPUs (AMD EPYC).", "r²SCAN response to a field in VASP, 4 runs (100 atoms): 2,037 to 7,406 s each on 16 vCPUs (AMD EPYC).", "r²SCAN+rVV10 force constants in VASP, 4 runs (100 atoms): 490 to 729 s each on 16 vCPUs (AMD EPYC, Intel Xeon).", "r²SCAN+rVV10 elastic constants in VASP, 6 runs (100 atoms): 923 to 1,245 s each on 16 vCPUs (AMD EPYC).", "HSE06 levels in VASP, 4 runs (100 atoms): 208 to 259 s each on 16 vCPUs (AMD EPYC).", "r²SCAN optical spectrum in VASP, 4 runs (100 atoms): 565 to 2,034 s each on 16 vCPUs (AMD EPYC, Intel Xeon)."]}